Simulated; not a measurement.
{"series": "Scattering at PtSi(010), under a thin layer or a sheet", "what_changes": "the layer", "about": "These values are gathered from the members' own records, and the series may have further members that aren't given here. A pair of members is compared in the methods that have both. The methods disagree on it if two put it in opposite orders, each by more than any stated margin, and it's otherwise too close to tell if one is within that margin. Signs are counted likewise. A percentage is null where the mean size is within the margin. Agreement between methods doesn't show that they're right.", "quantities": [{"quantity": "drift_lost", "methods_and_checks": ["Plane-wave PAW DFT in the DFT code gave the probabilities with which the face reflects each Bloch state at the Fermi level of a half-infinite crystal into each other one. Boltzmann's equation then gave what that costs a current along the face, with the crystal's own band velocities and one mean free path for all states. Nothing is fitted. Structures were relaxed in r²SCAN (with rVV10 under a sheet), in cells about 1 nm wide, but for steps and ordered layers. A learned potential first relaxed any defects and roughness, and annealed or melted any cover that was laid at random, which may have ordered. All methods share those structures. Faces and their endings were chosen by their geometry, and not by their energies. drift_lost is 0 for a face that keeps every electron's velocity along it, and 1 for a diffuse one, and it passes 1 where electrons are turned back. One minus it is the specularity that gives a thick film the same resistivity under Fuchs' boundary condition on this crystal's own Fermi surface. That isn't the one that the free-electron formula would fit, nor the share that keeps its wavevector. The added resistivity times the thickness is for one such face on a film that is much thicker than the mean free path, and doesn't depend on that path. Both are means over the current's directions in the face, unless one is named. A point defect's cross-section is the rise in drift_lost over the flat bare face's, times the area for each defect. The atoms are frozen. Left out are roughness on scales beyond the cell, any conduction by surface states or by a covering layer itself, collisions while an electron lingers at the face, and a thin film's own quantised bands. This method missed its lab check. The main method differed from 14 measured rises in resistivity of thin single-crystal films, of 6 elemental metals, by a factor of 1.8 on average (all too low), with a guessed roughness or cover and the other face diffuse. In the one magnet it was over fourfold too low. It differed from 12 measured effects of covering or roughening a face by a factor of 2.0 on average, and on differences between one metal's covers did hardly better than predicting none. Nearly all of those measurements are from one laboratory. No compound has a firm check. Earlier calculations of scattering at faces missed too. For adsorbates in eight small cells, a cutoff of 570 eV, a thicker slab and a denser self-consistent mesh each moved drift_lost by at most 1.5%, four times the summed k-points by at most 3% (but one bare face's by 7%), and a deeper and finer relaxation by at most 6%. Cells 1.5 times as wide moved it by at most 3% for four rough faces and by +13% for an oxidised one, and raised four lone adsorbates' cross-sections by 0 to 23%. A smearing of 0.2 eV can itself change a face's reflections. Quantum wave packets, in tight-binding models fitted to DFT, were run on wide unrelaxed films 4 to 10 nm thick, with a lifetime of 15 fs. Their rise over the bulk's resistivity was the following multiple of this model's for the same finite film: 1.07 to 1.4 for rough Cu(111) and Cu(100), 1.4 to 1.6 for rough Rh(111), 1.6 to 2.4 for rough Mo(100), 0.8 to 0.9 for flat Cu(111), 1.2 to 1.3 for flat Rh(111), and 1.6 to 1.9 for flat Mo(100). On flat Cu(100) they gave a rise of 2 to 4%, where this model gives under 0.5%."], "members": [{"member": "flat and bare", "r²SCAN": 0.306, "PBEsol": 0.293, "LAK": 0.319, "PBEsol+SOC": 0.315}, {"member": "a thin quenched layer of Al2O3", "r²SCAN": 0.845, "PBEsol": 0.82, "LAK": 0.843, "PBEsol+SOC": 0.839}, {"member": "a thin quenched layer of SiO2"}, {"member": "a thin quenched layer of TiN", "note": "So thin a layer of TiN can crystallise as it cools, and its scattering then hangs on how its count of atoms fits the cell. Here each sample formed planes, of 1+28+29 or 1+25+32 atoms. Sample 1 of the layer is at least partly crystalline: in its most ordered slice of 16 heavy atoms, the strongest Bragg peak off the normal is 0.95 of the way from that of random places to a lattice's. Sample 2 of the layer is at least partly crystalline: in its most ordered slice of 16 heavy atoms, the strongest Bragg peak off the normal is 0.99 of the way from that of random places to a lattice's. Its two samples' drift_lost differs by 0.10.", "r²SCAN": 0.793, "PBEsol": 0.771, "LAK": 0.794, "PBEsol+SOC": 0.771}]}]}